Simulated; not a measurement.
{"material": "amorphous Hf₅₈Ge₃₀Si₁₂ oxide", "nominal_atomic_percent": {"Ge": 10.0, "Hf": 19.33, "O": 66.67, "Si": 4.0}, "how_its_cells_were_made": "The learned potential PET-MAD-S 1.6 cooled 6 melts of about 100 atoms (starting temperature 3800 to 4400 K) at 83 to 98 K/ps, with its pressure corrected to DFT's, to 45% of their starting temperature, and then to 300 K in a few ps. VASP, in r²SCAN+rVV10 without spin, then relaxed each glass's atoms and volume at 0 K. Springs kept the hot anions from pairing. So fast a quench leaves more disorder than a real glass has, and the composition may really crystallise or unmix.", "cell": "Number 5 of 6. One cell's values scatter about the glass's.", "atoms_in_the_cell": {"Ge": 10, "Hf": 19, "O": 66, "Si": 4}, "structure": {"method": "A learned potential's quench, last relaxed in r²SCAN+rVV10 by our DFT code.", "cubic_cell_side_angstrom": 10.973, "positions_angstrom": {"Ge": [[4.26, 1.93, 7.81], [10.86, 1.26, 6.57], [1.2, 10.13, 1.26], [6.95, 6.07, 3.65], [8.86, 2.17, 2.14], [9.63, 10.32, 2.85], [9.91, 4.76, 3.25], [3.65, 9.48, 3.11], [4.44, 5.1, 5.06], [5.99, 1.93, 0.91]], "Hf": [[0.83, 9.49, 5.4], [1.48, 7.35, 0.27], [5.96, 10.69, 9.77], [9.26, 7.42, 5.16], [4.09, 10.29, 6.35], [10.72, 1.43, 9.96], [8.7, 10.09, 7.71], [7.53, 2.49, 9.23], [7.1, 4.85, 0.6], [5.66, 5.0, 8.31], [9.52, 4.4, 7.53], [5.48, 7.48, 0.76], [1.87, 4.43, 8.74], [1.5, 6.81, 3.75], [9.17, 7.37, 1.58], [3.04, 1.57, 1.02], [3.74, 2.04, 4.12], [0.95, 9.75, 8.61], [10.38, 4.57, 10.88]], "O": [[9.24, 9.31, 1.49], [8.39, 5.17, 4.25], [9.48, 2.41, 8.65], [4.48, 0.16, 8.25], [7.57, 4.19, 7.94], [5.76, 5.83, 10.29], [10.04, 10.46, 9.31], [2.98, 5.97, 4.72], [2.94, 2.79, 8.48], [8.49, 4.22, 10.26], [10.53, 6.68, 0.19], [1.39, 4.83, 6.87], [8.46, 0.64, 2.88], [2.3, 6.07, 1.92], [6.35, 6.67, 7.56], [2.3, 2.98, 5.2], [1.87, 7.77, 8.98], [9.27, 0.6, 6.52], [0.48, 4.82, 4.36], [4.65, 1.03, 10.78], [6.05, 3.32, 10.72], [4.47, 8.28, 8.4], [5.82, 9.24, 0.07], [4.69, 3.76, 3.98], [4.25, 1.39, 6.12], [10.75, 3.04, 6.25], [7.39, 0.59, 8.49], [10.41, 6.55, 3.09], [0.82, 0.87, 8.08], [10.74, 5.09, 8.91], [0.2, 0.03, 2.39], [7.94, 7.54, 3.41], [9.43, 5.98, 6.49], [3.14, 3.57, 0.86], [3.59, 7.46, 10.78], [5.79, 6.24, 4.89], [7.17, 0.98, 10.91], [1.14, 8.36, 2.0], [4.1, 10.73, 4.29], [0.79, 0.51, 5.3], [10.72, 9.28, 7.17], [9.76, 3.01, 3.36], [4.86, 1.63, 2.23], [7.54, 7.02, 0.58], [1.7, 5.36, 10.63], [4.67, 8.25, 2.5], [5.68, 2.75, 8.3], [2.4, 8.76, 4.2], [0.99, 9.26, 10.68], [2.29, 9.7, 6.93], [2.35, 1.76, 2.81], [1.4, 0.68, 0.11], [0.54, 4.2, 1.62], [0.38, 7.51, 5.28], [8.32, 8.62, 6.37], [9.99, 9.38, 4.28], [9.02, 5.05, 1.63], [0.77, 3.12, 10.0], [6.91, 9.15, 8.54], [6.05, 5.72, 2.18], [9.71, 2.18, 0.58], [3.56, 5.74, 8.71], [2.94, 10.33, 1.7], [4.61, 4.52, 6.68], [7.28, 2.94, 1.86], [5.55, 9.02, 6.27]], "Si": [[3.42, 7.3, 9.14], [5.97, 8.21, 7.61], [2.02, 4.65, 1.15], [1.1, 3.92, 5.58]]}}, "density": {"method": "The volume that VASP's r²SCAN+rVV10 gave after the learned potential's quench.", "known_error": "It was 4% from the measured density (root mean square) in 45 oxide glasses and dense films.", "g_per_cm3": 6.64}, "thermal_conductivity": {"method": "Calculated by the harmonic theory of Allen and Feldman, in r²SCAN+rVV10 without spin, by our plane-wave PAW DFT code. That relaxed the cell's atoms again at its volume, to 0.003 eV/Å, and found its force constants by perturbation theory, at 500 eV and Γ. They were interpolated to 4×4×4 wavevectors, with the long-ranged forces of the Born charges. A mode's diffusivity sums its couplings to the others by the heat flux, and we gave that sum's delta function a Gaussian's standard deviation of 1.2 meV, which is four spacings of the lower half of the modes. The modes have Bose–Einstein statistics, and the structure is frozen at every temperature. Anharmonicity, the long free paths of sound waves, any electrons' heat and a film's interfaces are left out.", "known_error": "It usually reads low, and it failed its check on films. For about 55 bulk oxide glasses at room temperature, it gave a median 0.8 of the measured value, and 0.65 to 1.1 for eight in ten. About a quarter of those were measured as diffusivities, which we multiplied by our own heat capacities. For 19 oxide and nitride films the median was 0.8 too, but that range was 0.5 to 1.6, and it predicted the changes between one laboratory's films no better than assuming none. In–Zn and In–Ga–Zn oxides read 0.45 to 0.75, and no oxide of Hf or Zr could be checked. Other temperatures are nearly unchecked, and the cold values can be much lower still, as Si₃N₄'s was at 100 K.", "at_300_k_w_per_m_k": 0.612, "along_x_y_and_z_at_300_k_w_per_m_k": [0.577, 0.667, 0.592], "by_temperature_w_per_m_k": {"100 K": 0.325, "150 K": 0.432, "200 K": 0.511, "250 K": 0.569, "300 K": 0.612, "400 K": 0.667, "500 K": 0.699, "600 K": 0.718}}, "dielectric_response": {"method": "Perturbation theory in r²SCAN+rVV10 by our DFT code, on a shifted 2×2×2 mesh, with the ions' part from the harmonic modes at Γ. One soft mode can dominate that part in a cell.", "known_error": "These weren't themselves checked against measurements. In 356 oxide cells both constants were a median 2% above those of a method in VASP, whose static constant erred by about 25% against measured oxides. That one was 1.6 to 1.8 times too high for five of nine films with much La or Zr, and only 0.4 to 0.6 of the four highest measured constants, those of Nb₂O₅, SrTa₂O₆, LaLuO₃ and a bismuth borate.", "electronic_dielectric_constant": 3.52, "static_dielectric_constant": 11.6, "mean_born_charges_e": {"Ge": 3.58, "Hf": 4.75, "O": -2.12, "Si": 3.5}}, "run_times": ["r²SCAN+rVV10 relaxation, perturbation theory with a field and Allen–Feldman sums in our DFT code (99 atoms): 707 s on 16 vCPUs (AMD EPYC)."]}